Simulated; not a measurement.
{"formula": "Li2VF4", "space_group": "Imma", "property": "magnetic ordering temperature, exchange couplings and magnons", "method": {"name": "r²SCAN+U (U = 1 eV on V) fit to collinear orders' energies, with a classical Monte Carlo", "program": "The DFT code and UppASD 6.0.2", "known_error": "On oxides and fluorides with a U it was mostly too low, and came within a quarter of the measured ordering temperature for 7 of 9 in our first test but only 1 of 11 in a second, where it gave 0.1 to 2 times the measured one, and it was far too high for a ferromagnetic iodide."}, "notes": ["These values belong to the calculated collinear order, which may well not be the real one, and another order would have others.", "The couplings are from the energies of collinear orders, with the relaxed crystal held. 15 runs were made, in cells of up to 28 atoms. The k-meshes have 32 to 72 points.", "The magnons are from linear spin-wave theory without anisotropy.", "The Curie–Weiss temperature is much rougher than an ordering temperature, and can have the wrong sign where couplings compete.", "A coupling's neighbours are the number of such pairs that an atom of its first site has, on average.", "With the same couplings, quantum spins S would have mean-field and Curie–Weiss temperatures (S + 1)/S times as large as these classical ones.", "With a U the couplings and magnons may still be too strong. Classical spins order too low, which can hide that in the temperature.", "The remaining notes are on the crystal's structure and ground state.", "In our tests on five chlorides and bromides, the gap in r²SCAN with a U was up to 1.5 eV too narrow. We have tested no fluoride, whose gap may be several eV too narrow.", "r²SCAN+U can choose the wrong magnetic order, or give one to a crystal that really has none."], "caution": "Some of these results are doubtful; see the notes after them.", "structure": {"cell": {"a": 5.884, "b": 5.942, "c": 8.478}, "sites": [["Li", "4c", 0.25, 0.25, 0.25], ["Li", "4e", 0, 0.25, 0.6325], ["V", "4a", 0, 0, 0], ["F", "8h", 0, 0.0152, 0.2422], ["F", "8i", 0.2474, 0.25, 0.0075]], "relaxed_in": "r²SCAN+U (U = 1 eV on V)", "starting_structure": "a calculated one from the Materials Project"}, "values": {"neel_temperature_K": null, "mean_field_temperature_K": 301, "curie_weiss_temperature_K": -308, "model_keeps_the_order": true, "magnon_bandwidth_meV": 51, "fastest_magnon_speed_km_per_s": 23, "slowest_magnon_speed_km_per_s": 1.1, "mean_spins_with_what_they_induce_μB": {"V": 3.0}, "chief_couplings": [{"pair": "V–V", "distance_Å": 2.97, "neighbours": 2, "spins": "opposed", "J_meV": -39.2}, {"pair": "V–V", "distance_Å": 5.16, "neighbours": 4, "spins": "opposed", "J_meV": -0.06}, {"pair": "V–V", "distance_Å": 5.95, "neighbours": 2, "spins": "parallel", "J_meV": -0.47}, {"pair": "V–V", "distance_Å": 5.95, "neighbours": 4, "spins": "parallel", "J_meV": -0.01}]}, "ground_state": {"method": "r²SCAN+U", "program": "dft", "energy_above_hull_meV_per_atom": 28, "magnetic_order": "antiferromagnetic"}, "notes_on_the_results": {"notes": ["They are fitted to E = −Σ J e·e over pairs of unit vectors, so a positive J favours parallel spins. There are 7 couplings, out to 6.6 Å, which take in those of longer bonds. Of the couplings, 3 are too small to tell from none, and taken as none. The fit misses the energies by 0.01 meV per spin, where those energies span 79 meV per spin.", "All of one atom's couplings add up to: V +77.7 meV. In such a sum each counts as positive where it favours this order. In the model, parallel spins lie 79 meV per spin above this order, with the structure held.", "In the model this order is stable against every small turn, so no spiral, canting or other order lies lower.", "In a classical Monte Carlo (UppASD) it orders at 23 K, against 301 K in mean field. Its couplings of over a twentieth of the strongest join the spins only into chains. The Monte Carlo's figure then rests on what little holds the order together, and on the shape of the sample that was simulated, so it isn't given as a value. Whether and where the real crystal orders would also depend on quantum fluctuations and on the anisotropy, which is left out.", "The remaining notes are on the crystal's structure and ground state.", "Another structure of this formula, one from the Materials Project in space group P4_122, lies 6 meV per atom below the crystal."]}, "run_times": {"this_property": ["r²SCAN+U single point, 5 runs (spin-polarised): from 23 s (14 atoms, 72 k-points) to 44 s (28 atoms, 36 k-points) on 4 vCPUs (Intel Xeon), summing to 2.7 min.", "r²SCAN+U single point, 10 runs (28 atoms, 32 k-points, spin-polarised): 9 to 17 s each on 16 vCPUs (Intel Xeon), summing to 2.0 min.", "UppASD, classical Heisenberg Monte Carlo temperature scan with the model's ground state and spin waves (2 spins and 12 couplings per cell, supercells of some thousands of spins): 24 s on 16 vCPUs (AMD EPYC).", "Together these used 50 vCPU-minutes."]}}